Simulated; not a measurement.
{"formula": "Ti2CS", "space_group": "P6_3/mmc", "property": "relaxed structure and ground state", "method": {"name": "SCAN", "program": "VASP 6.6.1", "in_general": "The crystal is relaxed with density functional theory in VASP, a plane-wave PAW code, using SCAN, a meta-GGA functional, with spin. DFT starts from a learned potential's guess (PET-MAD or PET-OMat) where that lies near the starting structure, and from the starting structure too where the guess goes far. A few collinear magnetic orders are tried wherever a moment survives, and the relaxation keeps the starting symmetry unless such an order lowers it. All this is at 0 K, for perfectly ordered crystals, without zero-point energy, spin–orbit coupling, a Hubbard U or long-range dispersion forces. VASP gives the energies, forces and stresses, and our own optimiser moves the atoms and the cell, with the stress corrected for the finite cutoff."}, "structure": {"cell": {"a": 3.195, "c": 11.212}, "sites": [["Ti", "4f", "1/3", "2/3", 0.5989], ["C", "2a", 0, 0, 0], ["S", "2c", "1/3", "2/3", 0.25]], "relaxed_in": "SCAN", "starting_structure": "a measured one from the Crystallography Open Database", "before_relaxation": {"space_group": "P6_3/mmc", "cell": {"a": 3.21, "c": 11.2}, "sites": [["Ti", "4f", "1/3", "2/3", 0.599], ["C", "2a", 0, 0, 0], ["S", "2c", "1/3", "2/3", 0.25]]}}, "values": {"volume_Å3_per_atom": 12.39, "density_g_per_cm3": 4.68, "formation_energy_eV_per_atom": -1.425, "band_gap_eV": 0.0, "magnetic_order": "none"}, "measured": ["Measured at an unlisted temperature: a = 3.210 Å and c = 11.200 Å (Wyckoff, Crystal Structures, volume 1, 1963; COD 9008971). The relaxed volume is 0.8% smaller. In the measured cell, the relaxed fractional coordinates put every atom within 0.01 Å of its measured place."], "notes_on_the_results": {"notes": ["Relaxed Ti₂CS: space group P6_3/mmc, 8 atoms in the primitive cell, 12.39 Å³ per atom, 4.68 g/cm³", "Neighbours: Ti has 3 C at 2.15 Å, 3 S at 2.50 Å and 10 Ti (3 at 2.88, 6 at 3.19 and 1 at 3.39 Å) [TiC₃S₃ octahedron, angles 79 to 96°]. C has 6 Ti at 2.15 Å. S has 6 Ti at 2.50 Å.", "Formation energy: −1.425 eV per atom, from ω-Ti (space group P6/mmm, ferrimagnetic in SCAN, unlike the real metal; SCAN puts this form 27 meV per atom lower than hcp Ti), graphite (space group P6_3/mmc) and orthorhombic S₈ (space group Fddd).", "Magnetism: no moments. No lower state came from starting with parallel spins.", "Band gap (SCAN): none, so it is a metal. Its electrons could fill whole bands, but these overlap the next by at least 0.92 eV. The density of states at the Fermi level, averaged over about 0.1 eV, is 0.23 per eV per atom."]}, "run_times": {"this_calculation": ["VASP, SCAN single point, 4 runs (8 atoms): from 65 s (300 k-points, light settings) to 3.0 min (588 k-points) on 4 vCPUs, summing to 8.3 min.", "The learned potential PET-OMat, finite-difference Hessian to precondition DFT's relaxation, 2 runs (8 atoms): 9 s each on 4 vCPUs.", "VASP, SCAN relaxation (8 atoms, 300 k-points, 4 steps): 4.9 min on 4 vCPUs (Intel Xeon).", "VASP, SCAN relaxation (8 atoms, 588 k-points, 3 steps): 5.5 min on 16 vCPUs (AMD EPYC).", "VASP, SCAN single point with band energies (8 atoms, 576 k-points, bands at 123 k-points): 9.5 min on 4 vCPUs (AMD EPYC).", "Together these used 3.0 vCPU-hours."]}}